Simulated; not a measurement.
{"formula": "Mg3(BO3)(OH)3", "space_group": "P6_3/m", "property": "phonon spectrum", "method": {"name": "harmonic phonons by finite displacements in r²SCAN", "program": "The DFT code for the forces and phonopy 4.13 for the interpolation, with our own scripts for the force constants and sums", "known_error": "In our tests of r²SCAN on insulators without moments, the highest optical frequency at Γ, without any longitudinal shift, was typically 1.3% from the measured one (91 crystals) and the entropy at 298 K 1.2% (62), with nine in ten within about 6 and 4%, but one soft polar mode was 30% too low."}, "notes": ["The force constants are from frozen waves at 6 distinct wavevectors, on a superlattice that is at least 12 Å across.", "The LO–TO splitting is from Born charges and ε∞ found by perturbation theory with r²SCAN.", "The optical frequencies at Γ are without the shift of the longitudinal modes.", "The sums over the modes are given whether or not the crystal survives to each temperature, and leave out anharmonicity and thermal expansion.", "An instability between the calculated wavevectors could be missed, as could a weak one to a uniform strain.", "The Debye temperature is that of a Debye spectrum with the same mean frequency, and can lie far from the usual one, which rests on the sound waves.", "The dispersion's lines are in the reciprocal axes of the conventional cell, and run from Γ up to the wave that doubles the primitive cell. A point with * is interpolated, which is least sure for the lowest branches, and can make a real mode imaginary. At ζ = 0 the longitudinal modes have their shift for that direction.", "The remaining notes are on the crystal's structure and ground state.", "The gap in r²SCAN is typically 20 to 30% too narrow, by our tests."], "values": {"has_imaginary_modes": false, "highest_frequency_cm-1": 3806, "optical_frequencies_at_gamma_cm-1": [143, 143, 151, 175, 175, 175, 175, 182, 213, 224, 251, 256, 256, 260, 267, 267, 273, 275, 275, 299, 299, 307, 343, 346, 346, 348, 348, 353, 353, 356, 356, 381, 381, 387, 387, 388, 399, 414, 420, 445, 445, 450, 517, 517, 526, 532, 541, 541, 627, 627, 630, 630, 699, 728, 728, 737, 738, 767, 771, 771, 785, 785, 829, 935, 938, 1217, 1217, 1314, 1314, 3795, 3802, 3803, 3803, 3804, 3804], "highest_longitudinal_frequency_at_gamma_cm-1": 3806, "frequencies_at_zone_boundary_cm-1": {"M": [79, 80, 94, 127, 128, 164, 178, 180, 196, 203, 210, 218, 223, 236, 239, 248, 255, 255, 255, 261, 269, 275, 287, 294, 307, 310, 325, 336, 345, 346, 348, 353, 363, 374, 382, 383, 385, 397, 399, 412, 434, 438, 451, 453, 498, 529, 530, 538, 538, 540, 541, 624, 629, 632, 653, 699, 726, 728, 738, 740, 765, 774, 780, 783, 816, 829, 936, 938, 1216, 1282, 1322, 1327, 3796, 3802, 3803, 3804, 3804, 3806], "A": [197, 197, 207, 207, 207, 207, 233, 233, 233, 233, 251, 251, 251, 251, 252, 252, 271, 271, 303, 303, 303, 303, 330, 330, 356, 356, 356, 356, 365, 365, 377, 377, 377, 377, 386, 386, 398, 398, 398, 398, 407, 407, 479, 479, 479, 479, 489, 489, 573, 573, 573, 573, 624, 624, 624, 624, 657, 657, 802, 802, 856, 856, 856, 856, 864, 864, 922, 922, 1209, 1209, 1209, 1209, 3797, 3797, 3800, 3800, 3800, 3800], "L": [197, 197, 211, 211, 222, 222, 232, 232, 237, 237, 245, 245, 256, 256, 260, 260, 269, 269, 289, 289, 305, 305, 327, 327, 334, 334, 350, 350, 361, 361, 367, 367, 382, 382, 386, 386, 401, 401, 404, 404, 417, 417, 479, 479, 481, 481, 486, 486, 571, 571, 595, 595, 616, 616, 622, 622, 658, 658, 803, 803, 856, 856, 857, 857, 866, 866, 920, 920, 1209, 1209, 1209, 1209, 3797, 3797, 3800, 3800, 3800, 3800]}, "dispersion_cm-1": {"(ζ, 0, 0)": {"ζ = 0": [0, 0, 0, 143, 143, 151, 175, 175, 175, 175, 182, 213, 224, 251, 256, 257, 260, 267, 267, 273, 275, 275, 299, 299, 307, 343, 346, 346, 348, 348, 353, 355, 355, 356, 381, 381, 387, 388, 399, 414, 420, 424, 445, 450, 517, 517, 526, 532, 541, 541, 547, 627, 630, 630, 635, 699, 728, 728, 737, 738, 767, 771, 771, 785, 829, 831, 935, 938, 1217, 1301, 1314, 1314, 3795, 3802, 3803, 3803, 3804, 3806], "ζ = 1/4*": [44, 55, 97, 125, 133, 134, 177, 181, 186, 189, 198, 223, 224, 243, 249, 253, 261, 262, 266, 266, 272, 275, 288, 294, 309, 324, 337, 340, 346, 347, 348, 352, 361, 368, 381, 383, 389, 395, 398, 414, 420, 434, 448, 452, 506, 525, 530, 534, 540, 541, 542, 625, 628, 631, 646, 699, 727, 728, 738, 739, 766, 772, 776, 783, 825, 829, 936, 938, 1217, 1288, 1318, 1324, 3795, 3802, 3803, 3804, 3804, 3806], "ζ = 1/2": [79, 80, 94, 127, 128, 164, 178, 180, 196, 203, 210, 218, 223, 236, 239, 248, 255, 255, 255, 261, 269, 275, 287, 294, 307, 310, 325, 336, 345, 346, 348, 353, 363, 374, 382, 383, 385, 397, 399, 412, 434, 438, 451, 453, 498, 529, 530, 538, 538, 540, 541, 624, 629, 632, 653, 699, 726, 728, 738, 740, 765, 774, 780, 783, 816, 829, 936, 938, 1216, 1282, 1322, 1327, 3796, 3802, 3803, 3804, 3804, 3806]}, "(ζ, ζ, 0)": {"ζ = 0": [0, 0, 0, 143, 143, 151, 175, 175, 175, 175, 182, 213, 224, 251, 256, 257, 260, 267, 267, 273, 275, 275, 299, 299, 307, 343, 346, 346, 348, 348, 353, 355, 355, 356, 381, 381, 387, 388, 399, 414, 420, 424, 445, 450, 517, 517, 526, 532, 541, 541, 547, 627, 630, 630, 635, 699, 728, 728, 737, 738, 767, 771, 771, 785, 829, 831, 935, 938, 1217, 1301, 1314, 1314, 3795, 3802, 3803, 3803, 3804, 3806], "ζ = 1/3*": [94, 94, 111, 116, 116, 151, 186, 189, 203, 203, 208, 208, 213, 246, 246, 253, 256, 256, 258, 262, 262, 274, 288, 288, 309, 309, 311, 319, 346, 346, 356, 364, 364, 369, 384, 384, 386, 386, 396, 430, 431, 431, 454, 477, 477, 525, 534, 534, 539, 540, 540, 622, 631, 631, 658, 700, 727, 727, 739, 739, 765, 774, 774, 800, 800, 829, 937, 937, 1221, 1293, 1293, 1340, 3796, 3802, 3803, 3803, 3805, 3805], "ζ = 1/2": [79, 80, 94, 127, 128, 164, 178, 180, 196, 203, 210, 218, 223, 236, 239, 248, 255, 255, 255, 261, 269, 275, 287, 294, 307, 310, 325, 336, 345, 346, 348, 353, 363, 374, 382, 383, 385, 397, 399, 412, 434, 438, 451, 453, 498, 529, 530, 538, 538, 540, 541, 624, 629, 632, 653, 699, 726, 728, 738, 740, 765, 774, 780, 783, 816, 829, 936, 938, 1216, 1282, 1322, 1327, 3796, 3802, 3803, 3804, 3804, 3806]}, "(0, 0, ζ)": {"ζ = 0": [0, 0, 0, 143, 143, 151, 175, 175, 175, 175, 182, 217, 224, 251, 256, 256, 260, 267, 267, 273, 275, 275, 299, 299, 343, 346, 346, 348, 348, 353, 353, 355, 355, 381, 381, 387, 387, 388, 399, 414, 420, 445, 445, 446, 517, 517, 526, 532, 541, 541, 586, 627, 627, 630, 630, 699, 728, 728, 737, 767, 771, 771, 785, 785, 796, 829, 935, 938, 1217, 1217, 1314, 1314, 3795, 3802, 3803, 3803, 3804, 3804], "ζ = 1/4": [112, 112, 171, 171, 188, 191, 199, 214, 220, 220, 237, 238, 238, 274, 274, 285, 285, 297, 306, 306, 306, 311, 311, 319, 319, 332, 339, 339, 339, 345, 348, 348, 356, 356, 367, 385, 389, 389, 404, 404, 412, 420, 454, 454, 499, 499, 506, 508, 556, 556, 612, 612, 631, 631, 650, 650, 661, 704, 756, 776, 806, 815, 815, 838, 838, 868, 927, 932, 1204, 1204, 1265, 1265, 3795, 3800, 3801, 3801, 3801, 3801], "ζ = 1/2": [197, 197, 207, 207, 207, 207, 233, 233, 233, 233, 251, 251, 251, 251, 252, 252, 271, 271, 303, 303, 303, 303, 330, 330, 356, 356, 356, 356, 365, 365, 377, 377, 377, 377, 386, 386, 398, 398, 398, 398, 407, 407, 479, 479, 479, 479, 489, 489, 573, 573, 573, 573, 624, 624, 624, 624, 657, 657, 802, 802, 856, 856, 856, 856, 864, 864, 922, 922, 1209, 1209, 1209, 1209, 3797, 3797, 3800, 3800, 3800, 3800]}}, "density_of_states": {"bin_width_cm-1": 200, "percent_of_modes": [8, 41, 16, 13, 9, 0, 5, 0, 0, 0, 0, 0, 0, 0, 0, 0, 0, 0, 3, 5]}, "mean_frequency_cm-1": 739, "mean_frequency_by_element_cm-1": {"Mg": 328, "H": 1643, "B": 895, "O": 466}, "debye_temperature_of_the_mean_frequency_K": 1417, "widest_gap_cm-1": 2455, "branch_groups": [{"branches": 66, "range_cm-1": [0, 877], "kinetic_energy_percent": {"O": 49, "Mg": 27, "H": 19}}, {"branches": 2, "range_cm-1": [920, 938], "kinetic_energy_percent": {"O": 98}}, {"branches": 4, "range_cm-1": [1200, 1340], "kinetic_energy_percent": {"B": 73, "O": 26}}, {"branches": 6, "range_cm-1": [3795, 3806], "kinetic_energy_percent": {"H": 94}}], "zero_point_energy_meV_per_atom": 137.4, "vibrational_free_energy_meV_per_atom": {"50 K": 137, "100 K": 137, "200 K": 133, "298 K": 123, "600 K": 64, "1000 K": -63}, "vibrational_entropy_J_per_K_mol_atoms": {"50 K": 0.2, "100 K": 1.7, "200 K": 6.9, "298 K": 12.2, "600 K": 24.8, "1000 K": 35.6}, "isochoric_heat_capacity_J_per_K_mol_atoms": {"50 K": 0.7, "100 K": 4.2, "200 K": 11.1, "298 K": 15.2, "600 K": 20.2, "1000 K": 22.1}, "isochoric_specific_heat_at_298_K_J_per_g_K": 1.08, "mean_on_site_force_constant_N_per_m": {"Mg": 179, "H": 289, "B": 602, "O": 359}, "rms_displacement_along_one_axis_at_298_K_Å": {"Mg": 0.074, "H": 0.169, "B": 0.067, "O": 0.079}, "rms_displacement_along_one_axis_at_0_K_Å": {"Mg": 0.05, "H": 0.147, "B": 0.05, "O": 0.056}, "rms_displacement_by_axis_at_298_K_Å": {"Mg": {"c": 0.074, "perpendicular to c": 0.074}, "H": {"c": 0.194, "perpendicular to c": 0.155}, "B": {"c": 0.072, "perpendicular to c": 0.064}, "O": {"c": 0.085, "perpendicular to c": 0.076}}}, "structure": {"cell": {"a": 9.013, "c": 3.15}, "sites": [["Mg", "6h", 0.3767, 0.0336, 0.25], ["H", "6h", 0.1712, 0.1667, 0.25], ["B", "2c", "1/3", "2/3", 0.25], ["O", "6h", 0.1572, 0.6013, 0.25], ["O", "6h", 0.292, 0.2064, 0.25]], "relaxed_in": "r²SCAN", "starting_structure": "a calculated one from the Materials Project"}, "ground_state": {"method": "r²SCAN", "program": "dft", "energy_above_hull_meV_per_atom": 11, "magnetic_order": "none"}, "notes_on_the_results": {"notes": ["The zone's boundary is listed only where a wave doubles the cell. The softest mode there has 54% of its kinetic energy on O and 39% on Mg, and moves the atoms mostly perpendicular to c. H moves furthest."]}, "run_times": {"this_property": ["r²SCAN single point (26 atoms, 96 k-points): 14 s on 4 vCPUs (AMD EPYC).", "r²SCAN single point, 98 runs: from 9 s (26 atoms, 96 k-points) to 52 s (104 atoms, 24 k-points) on 16 vCPUs (AMD EPYC), summing to 36 min.", "r²SCAN DFPT permittivity and Born charges with their ground state (26 atoms, 63 k-points, further k-points of its own for the field's response): 13 s on 16 vCPUs (AMD EPYC).", "phonopy, phonon spectrum and thermal properties from given force constants (26 atoms): 8 s on 4 vCPUs (AMD EPYC).", "phonopy, phonon density of states from given force constants (26 atoms): 4 s on 4 vCPUs (AMD EPYC).", "phonopy, phonon dispersion from given force constants (26 atoms): 2 s on 4 vCPUs (AMD EPYC).", "Together these used 9.8 vCPU-hours."]}}